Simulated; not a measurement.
{"formula": "Ti2Pt2Cu2ZnAl", "space_group": "P-4m2", "property": "electric field gradients and quadrupole couplings", "method": {"name": "r²SCAN", "program": "dft", "known_error": "These runs use's own PAW data, which differ from the ground state's."}, "notes": ["The gradients are for atoms at rest. Vzz is the tensor's principal value of largest size. A coupling is the size of eQVzz/h, for the isotope's tabulated quadrupole moment Q (Stone, IAEA, INDC(NDS)-0833, 2021). A site's number counts its element's sites in the structure's order.", "Spin–orbit coupling is left out, which can move the gradients at and beside Pt. In our tests it moved some heavy elements' by next to nothing, and Bi's in Bi₂Se₃ by over half.", "We haven't compared a gradient at Pt with measurement, so the known error doesn't cover it."], "caution": "Some of these results are doubtful; see the notes after them.", "values": {"sites": {"Ti1": {"Vzz_1e21_V_per_m2": -0.5, "asymmetry": 0.0, "isotope": "49Ti", "quadrupole_coupling_size_MHz": 2.97, "highest_NQR_line_MHz": 0.637}, "Ti2": {"Vzz_1e21_V_per_m2": 0.43, "asymmetry": 0.0, "isotope": "49Ti", "quadrupole_coupling_size_MHz": 2.57, "highest_NQR_line_MHz": 0.55}, "Pt": {"Vzz_1e21_V_per_m2": -4.98, "asymmetry": 0.89, "Vzz_axis": "at right angles to c"}, "Cu": {"Vzz_1e21_V_per_m2": 0.69, "asymmetry": 0.76, "isotope": "63Cu", "quadrupole_coupling_size_MHz": 3.69, "highest_NQR_line_MHz": 2.02}, "Zn": {"Vzz_1e21_V_per_m2": -0.04}, "Al": {"Vzz_1e21_V_per_m2": -0.04}}}, "structure": {"cell": {"a": 4.32, "c": 6.082}, "sites": [["Ti", "1a", 0, 0, 0], ["Ti", "1c", 0.5, 0.5, 0.5], ["Pt", "2g", 0, 0.5, 0.2585], ["Cu", "2g", 0, 0.5, 0.757], ["Zn", "1b", 0.5, 0.5, 0], ["Al", "1d", 0, 0, 0.5]], "relaxed_in": "r²SCAN", "starting_structure": "a calculated one from the Open Quantum Materials Database"}, "ground_state": {"method": "r²SCAN", "program": "dft", "energy_above_hull_meV_per_atom": 14, "magnetic_order": "none"}, "notes_on_the_results": {"notes": ["By Löwdin's projections in the DFT code, Pt's d orbitals hold 9.00 electrons, and dxy + dx²−y² − (dxz + dyz)/2 − dz² is +0.02, with z along the axis of Vzz. These counts move charge from anions to cations, so they compare only between sites with like neighbours, and to about 0.03 electron. A positive imbalance makes Vzz more positive, but uneven p orbitals, which aren't counted, often outweigh it.", "The gradient at Pt is what is left of large parts that cancel.", "At Ti1, Ti2, Cu, Zn and Al, a coarser mesh of k-points may change the gradient by up to a quarter, or by 0.04 × 10²¹ V/m² where it is small.", "At Zn the asymmetry comes out as 0.00, and 67Zn's coupling and highest NQR line as 0.107 and 0.032 MHz. Only Vzz is given as a value, and it shows only that the gradient is near zero, since in a metal so small a one may be mostly the k-mesh's noise.", "At Al the asymmetry comes out as 0.00, and 27Al's coupling and highest NQR line as 0.137 and 0.041 MHz. Only Vzz is given as a value, and it shows only that the gradient is near zero, since in a metal so small a one may be mostly the k-mesh's noise.", "Where the asymmetry is near 1, Vzz's sign and axis say little."]}, "run_times": {"this_property": ["r²SCAN single point with electric field gradients (8 atoms, 3,528 k-points): 1.9 min on 4 vCPUs (Intel Xeon).", "r²SCAN single point with electric field gradients on a coarser k-mesh as a check (8 atoms, 1,694 k-points): 66 s on 4 vCPUs (Intel Xeon).", "r²SCAN single point (8 atoms, 768 k-points): 39 s on 4 vCPUs (AMD EPYC).", "Together these used 15 vCPU-minutes."]}}